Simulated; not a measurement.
{"formula": "Bi12GeO20", "space_group": "I23", "property": "point defect", "of": {"defect": "Sb on Ge's site"}, "method": {"name": "DD-RSH-CAM supercell at one k-point, with the atoms held where r²SCAN left them after a search in PBEsol, and corrected for its size", "program": "VASP 6.6.1, with our DFT code for the band gap and the permittivities, and pydefect 0.10.1 for the correction", "known_error": "Seventeen donors' levels were 0.19 eV from measured ones on average, but the six deeper than 0.1 eV were 0.4 off and the worst 1.7."}, "notes": ["Charges from +1 to −1 were calculated, in a supercell of 66 atoms whose images lie 10.2 Å apart. There, at one mean-value k-point, away from Γ, VASP relaxed nine defect structures with PBEsol, and then, with r²SCAN, the best at each charge that the defect held. A relaxation stops, often at its first step in the second functional, once it is predicted to gain under 4 meV more in the first or 8 meV in the second, and that gain is counted. One that runs out of steps may have up to 50 meV left. The size correction (after Kumagai and Oba) uses a static permittivity of 37.", "Only the nearest neighbours are listed, so longer bonds may be left out.", "In our tests on nine oxides of Zn, Cd or main-group metals, DD-RSH-CAM's gap was always wider than the measured one, by 0.7 eV on average. So this gap may be too wide, and levels may lie nearer one edge or both than is given.", "The remaining notes are on the crystal's structure and ground state.", "With spin–orbit coupling a gap in r²SCAN is usually too narrow, so it needn't be nearer the real one than the gap without."], "caution": "Some of these results are doubtful; see the notes after them.", "values": {"host_band_gap_eV": 4.27, "stable_charges": null, "transition_levels": [{"charges": "+1/-1", "above_valence_band_eV": null, "below_conduction_band_eV": null}]}, "structure": {"cell": {"a": 10.191}, "sites": [["Bi", "24f", 0.0165, 0.1762, 0.6813], ["Ge", "2a", 0, 0, 0], ["O", "8c", 0.1004, 0.1004, 0.1004], ["O", "8c", 0.3049, 0.3049, 0.3049], ["O", "24f", 0.0127, 0.3663, 0.2514]], "relaxed_in": "r²SCAN", "starting_structure": "a measured one from the Crystallography Open Database"}, "ground_state": {"method": "r²SCAN", "program": "our DFT code", "energy_above_hull_meV_per_atom": 0, "magnetic_order": "none"}, "notes_on_the_results": {"notes": ["VASP then ran DD-RSH-CAM on two of the defect's structures and on the perfect cell, with the atoms held. Those are the states that were stable in r²SCAN or might become so, and the hybrid hasn't tested any other charge. The valence-band top is the perfect cell's highest level, moved by r²SCAN's step from its k-point to the true top, and the gap of 4.3 eV is DD-RSH-CAM's by our DFT code. These values leave out spin–orbit coupling, which narrows the ground state's gap by 0.32 eV. DD-RSH-CAM's share of exact exchange falls from 100% at short range to 18% at long range, which is the inverse of the crystal's electronic permittivity, and is half way between at 0.4 Å.", "As the Fermi level rises through the gap, the defect's charge seems to go from +1 to −1. (+1/−1) isn't settled: at a charge of 0, the search for a trapped electron found only one that has at most a quarter of its orbital on any one atom, and whose depth this method can't give. Such a carrier can still be a small polaron that one atom shares with its neighbours. By r²SCAN or r²SCAN+rVV10, with the self-interaction taken out, most that we examined had over two thirds of their orbital on seven atoms. Whatever that state's energy, the charges +1 and −1 cross 3.46 eV above the valence-band top and 0.81 eV below the conduction-band bottom, so the donor level is at least that deep. The charge of −1 may not be stable at all, since the state at a charge of 0 may lie lower.", "Counting from the valence-band top, the study from r²SCAN's energies, in HSE06's gap of 3.6 eV, has (+1/−1) unsettled at 2.61 eV. Not all of that study's levels are settled.", "At a charge of +1, it has 4 O at 1.89 Å, where Ge had 4 O at 1.77 Å. At a charge of −1, it has 3 O at 1.98 Å, where Ge had 4 O at 1.77 Å (of which 1 O is now 2.96 Å away), and one O atom has moved 1.2 Å away from the defect's site.", "At a charge of −1, DD-RSH-CAM leaves a force of 1.6 eV/Å, net of any in the perfect cell, on an atom, so that state might gain up to some tenths of an eV by relaxing.", "The remaining notes are on the crystal's structure and ground state.", "The ground state's band edges weren't searched for again with spin–orbit coupling, so its gap with that may be too wide.", "Without spin–orbit coupling, a wide gap in r²SCAN of an oxide of Bi is typically within about 10% of the measured edge of absorption."]}, "run_times": {"this_property": ["Our DFT code, r²SCAN DFPT permittivity and Born charges with their ground state (33 atoms, 3×3×3 k-mesh, further k-points of its own for the field's response): 5 s on one H100 GPU.", "Our DFT code, RPA@r²SCAN dielectric matrix at one q-point with its ground state (33 atoms, 1 k-point, 2,208 empty bands, 100 eV screening cutoff): 74 s on 16 vCPUs (AMD EPYC).", "Our DFT code, DD-RSH-CAM single point (33 atoms, 3×3×3 k-mesh): 1.8 min on 16 vCPUs (AMD EPYC).", "Our DFT code, DD-RSH-CAM's screened stand-in single point with band energies (33 atoms, 3×3×3 k-mesh, bands at 2 k-points): 3.0 min on 16 vCPUs (AMD EPYC).", "Our DFT code, r²SCAN single point (33 atoms, 5×5×5 k-mesh): 55 s on 4 vCPUs (Intel Xeon 6975P-C).", "Our DFT code, HSE06 single point with band energies (33 atoms, 3×3×3 k-mesh, bands at 2 k-points): 2.7 min on 16 vCPUs (Intel Xeon).", "Our DFT code, r²SCAN single point with band energies (33 atoms, 32 k-points, bands at 4 k-points): 27 s on 4 vCPUs (AMD EPYC).", "Our DFT code, r²SCAN DFPT Γ-point phonons, permittivity and Born charges with their ground state (33 atoms, 3×3×3 k-mesh, further k-points of its own for the field's response): 2.0 min on 16 vCPUs (AMD EPYC).", "pydefect, finite-size charge corrections, 15 runs: 2 to 3 s each on 4 vCPUs (AMD EPYC), summing to 39 s.", "Its runs, timed or not, include those on the perfect crystal, and the semilocal search for the defect's structures."]}}